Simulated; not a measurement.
{"formula": "NaSrBO3", "space_group": "P2_1/c", "property": "electronic permittivity and Born charges", "method": {"name": "HSE06 perturbation theory, with the ions held, on the structure from r²SCAN", "program": "dft", "known_error": "In our tests of HSE06 on 19 crystals without moments, the electronic permittivity was typically 2% from the measured one, and at worst 35% too low."}, "notes": ["The indices and the reflectance, at normal incidence, hold well below the gap and above the vibrations, and the polarisability is by Clausius and Mossotti's relation. A single permittivity is a mean over directions, and the single index and the reflectance follow from the mean electronic permittivity. The principal indices are listed lowest first, and the birefringence is their spread.", "Tensors have x along a and y in the plane of a and b, and a Born tensor is that of the atom at its site's listed position, with a row for each direction of the field. An element's sites are numbered in the structure's order.", "The structure's stability wasn't tested in HSE06.", "The remaining notes are on the crystal's structure and ground state.", "The gap in r²SCAN is typically 20 to 30% too narrow, by our tests."], "structure": {"cell": {"a": 5.32, "b": 9.24, "c": 6.033, "beta": 100.67}, "sites": [["Na", "4e", 0.2432, 0.2415, 0.4648], ["Sr", "4e", 0.2537, 0.5858, 0.2832], ["B", "4e", 0.2523, 0.5808, 0.7612], ["O", "4e", 0.0705, 0.645, 0.8647], ["O", "4e", 0.2275, 0.0607, 0.1882], ["O", "4e", 0.4599, 0.6581, 0.7175]], "relaxed_in": "r²SCAN", "starting_structure": "a calculated one from the Materials Project"}, "values": {"electronic_permittivity": 2.72, "refractive_index": 1.65, "principal_refractive_indices": [1.619, 1.66, 1.671], "birefringence": 0.052, "reflectance_below_the_gap": 0.06, "electronic_polarisability_Å3_per_formula_unit": 6.35, "electronic_permittivity_tensor": [[2.76, 0, -0.07], [0, 2.76, 0], [-0.07, 0, 2.65]], "born_charges_e": [{"site": "Na", "mean": 1.11, "tensor": [[1.14, 0.03, 0.02], [0.02, 1.12, 0.01], [0, 0, 1.05]]}, {"site": "Sr", "mean": 2.42, "tensor": [[2.42, 0.02, 0.01], [0.05, 2.4, -0.04], [0.06, -0.09, 2.45]]}, {"site": "B", "mean": 1.7, "tensor": [[2.09, 0.17, -0.69], [0.16, 2.11, 0.54], [-0.82, 0.57, 0.89]]}, {"site": "O1", "mean": -1.75, "tensor": [[-1.89, 0.15, 0.37], [0.14, -1.7, -0.22], [0.42, -0.23, -1.66]]}, {"site": "O2", "mean": -1.74, "tensor": [[-1.75, 0.06, 0.07], [0.08, -2.1, 0.28], [0.11, 0.24, -1.37]]}, {"site": "O3", "mean": -1.74, "tensor": [[-2.01, -0.22, 0.21], [-0.21, -1.84, -0.01], [0.23, -0.03, -1.36]]}]}, "ground_state": {"method": "r²SCAN", "program": "dft", "energy_above_hull_meV_per_atom": 0, "magnetic_order": "none"}, "run_times": {"this_property": ["HSE06 single point (24 atoms, 8 k-points): 12 s on 16 vCPUs (AMD EPYC).", "HSE06 DFPT permittivity and Born charges with their ground state (24 atoms, 8 k-points, further k-points of its own for the field's response): 56 s on 16 vCPUs (AMD EPYC).", "Together these used 18 vCPU-minutes."]}}